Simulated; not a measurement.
{"formula": "Ca5Zn3", "space_group": "I4/mcm", "property": "relaxed structure and formation energy", "method": {"name": "r²SCAN", "program": "dft", "known_error": "On alloys and other crystals with few anions or none in our tests, it missed measured formation enthalpies by 0.05 eV per atom and volumes by 1.5% on average. Its competing phases and elements may have used one too. Put on one zero, their energies agreed within 0.13 meV per atom in nine of ten, but about one magnetic run in fifty ended in another state."}, "notes": ["A learned potential took the relaxation's first steps, and DFT finished it. No distortion of lower symmetry was looked for, except any that an order of spins or orbitals brings, so the crystal may be unstable against one.", "The hull is built from a list of measured and predicted phases of these elements, in the same method. Most of those were relaxed by a learned potential and then loosely by DFT, which in a few left the potential's cell as it was.", "The states at the Fermi level are averaged over about 0.1 eV.", "A label such as Ca1 counts that element's sites, in the structure's order.", "The formation energy is relative to fcc Ca and hcp Zn.", "Our list of phases has no other structure of this formula, so none was compared."], "caution": "Some of these results are doubtful; see the notes after them.", "values": {"formation_energy_eV_per_atom": -0.193, "energy_above_hull_meV_per_atom": 0, "cohesive_energy_eV_per_atom": 2.05, "band_gap_eV": 0.0, "states_at_fermi_level_per_eV_per_atom": 0.89, "unenhanced_sommerfeld_coefficient_mJ_per_K2_per_mol_of_atoms": 2.1, "density_g_per_cm3": 2.8, "volume_Å3_per_atom": 29.38, "magnetic_order": "ferromagnetic", "kind_of_order_is_decided_in_this_method": true, "net_moment_μB_per_formula_unit": 0.41, "dimensions_of_bonding": 3, "is_polar": false, "nearest_neighbours_Å": {"Zn–Zn": 2.49, "Ca–Zn": 3.14}, "neighbours": {"Ca1": "4 Zn at 3.14 Å and 8 Ca at 3.67 Å", "Ca2": "5 Zn (2 at 3.23, 1 at 3.28 and 2 at 3.29 Å) and 10 Ca at 3.61 to 4.18 Å", "Zn1": "8 Ca at 3.29 Å", "Zn2": "1 Zn at 2.49 Å and 8 Ca (2 at 3.14, 4 at 3.23 and 2 at 3.28 Å)"}, "lowest_mixture_of_other_formulas": [{"formula": "Ca2Zn", "space_group": "I4/mmm", "share_of_atoms": 0.75, "formation_energy_eV_per_atom": -0.171, "structure_is_by_analogy": true}, {"formula": "CaZn", "space_group": "Pnma", "share_of_atoms": 0.25, "formation_energy_eV_per_atom": -0.252, "structure_is_by_analogy": true}], "energy_above_that_mixture_meV_per_atom": -2}, "structure": {"cell": {"a": 7.784, "c": 15.521}, "sites": [["Ca", "4c", 0, 0, 0], ["Ca", "16l", 0.1735, 0.6735, 0.1471], ["Zn", "4a", 0, 0, 0.25], ["Zn", "8h", 0.3868, 0.8868, 0]], "relaxed_in": "r²SCAN", "before_relaxation": {"source": "a calculated one from the Materials Project", "space_group": "I4/mcm", "cell": {"a": 7.862, "c": 15.265}, "sites": [["Ca", "4c", 0, 0, 0], ["Ca", "16l", 0.1712, 0.6712, 0.1467], ["Zn", "4a", 0, 0, 0.25], ["Zn", "8h", 0.3853, 0.8853, 0]]}}, "notes_on_the_results": {"notes": ["The relaxed crystal is itself among the listed phases, one from the Materials Project, and the Materials Project or the COD lists a sample in its space group.", "DFT often gives a metal weak moments that the real one lacks, so this one's may not be real."]}, "run_times": {"relaxation_and_ground_state": ["r²SCAN single point, 5 runs (16 atoms): from 11 s (75 k-points, light settings) to 1.7 min (75 k-points, spin-polarised, light settings) on 4 vCPUs (AMD EPYC), summing to 3.5 min.", "r²SCAN single point, 8 runs (spin-polarised): from 9 s (16 atoms, 128 k-points, light settings) to 64 s (32 atoms, 64 k-points, light settings) on 16 vCPUs (AMD EPYC), summing to 3.2 min.", "r²SCAN relaxation (16 atoms, 75 k-points, spin-polarised, 5 steps): 33 s on 16 vCPUs (AMD EPYC).", "r²SCAN single point with band energies (16 atoms, 200 k-points, bands at 61 k-points, spin-polarised): 46 s on 16 vCPUs (AMD EPYC).", "Together these used 86 vCPU-minutes."]}}